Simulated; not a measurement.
{"step": "MoO2Cl2* + Si* → MoO2Cl* + SiCl*", "face": "Mo(321)", "about": "Part of a network of reactions for the thermal atomic layer deposition of Mo on itself. The slab was cut from the crystal at rev-vdW-DF2's lattice (a = 3.149 Å), and is 8.2 Å thick, with its lowest 45% of atoms held. It has narrow (110) terraces, between close-packed steps. In rev-vdW-DF2's tests of this slab with Cl, CO and an adatom, a finer k-mesh than the energies' moved an energy of adsorption by up to 0.02 eV (0.9%), a wider cell (where the site was the same) by 0.010 eV (0.5%), and more held layers by 0.007 eV (0.4%), where the percentages are of those energies' mean size.", "method": "Plane-wave PAW DFT in our DFT code. rev-vdW-DF2 made the structures and vibrations, from starts that learned potentials proposed, and r²SCAN+rVV10, optB88-vdW and RPBE are single points on those structures. optB88-vdW is close kin to rev-vdW-DF2, so their agreement shows little, and RPBE has no dispersion, so it binds large fragments too weakly. A star marks what is adsorbed. Each fragment is alone in its cell on a clean face, where a film that grows is crowded and rough. Energies are electronic, with no zero-point energy unless they say so. The slab is Mo66, with its lowest 30 atoms held, in a cell of 1.11 nm² by 25 Å, with a dipole correction. Its k-mesh is 2×2 shifted for structures and 3×3 for energies, which are extrapolated from a Gaussian smearing of 0.2 eV. Each energy had a search for lower electronic states. rev-vdW-DF2's also tested for a magnet, and the other methods have spin only where it found one. Wavenumbers are with the slab held still, so by the reduced mass the stretch of a bond to one of its atoms is too low, by up to about half where that atom is much the lighter. Reactants and products are each at their lowest found, and apart, from runs that aren't among those timed here. For a metal complex that any cycle doses, a whole silane, H2, O2, O3 and N2O, that is only among the forms in which it lands from the gas. Atoms count as bonded within 1.22 times the sum of their covalent radii plus 0.1 Å, and hollows of different stacking aren't told apart.", "search": "The learned potential PET-MAD began 36 scans and 80 guesses with the bonds half made, and refined the lowest, which it also tried at 24 other places. Another learned potential climbed from 32 copies of the lowest tops. DFT tried 1 of the lowest paths, and a lower one may exist. Moves between sites and conformers are taken to be faster than the step. One calculator jumped between all these structures, which is the likely cause of any warning on its trajectory's energy.", "known_errors": ["Against 15 barriers of small molecules on Ru, Rh, Ir and NiAl, derived from measurements (three are those of functionals that match molecular beams, one of them RPBE), the mean absolute error was 0.41 eV (46% of the mean size) in rev-vdW-DF2, 0.50 (55%) in r²SCAN+rVV10, 0.35 (39%) in optB88-vdW and 0.16 (18%) in RPBE. On average rev-vdW-DF2 put the 7 from the gas 0.56 eV (77%) too low, the 5 splittings on the surface 0.29 eV (31%) too low and the 3 recombinations 0.28 eV (22%) too high. In rev-vdW-DF2, 29 differences between them of over 0.2 eV (0.87 on average) were 58% off, and 86% had the right sign. So rev-vdW-DF2 missed our pass mark (0.2 eV and 25%, with differences under 50% off and 85% right in sign). RPBE met it. Trends between faces are barely tested. No measured case had a halogen, a precursor or a large ligand, or was on Mo or a silicide.", "In all 26 whole reactions that were checked against tabulated enthalpies (of metal halides, carbonyls and RuO₄), all four methods put the way from the gaseous precursor to the film too far uphill, by a mean 1.6 to 1.9 eV a molecule (47% to 57% of the mean size). Their spread doesn't show this error, and how it's shared among the steps is unknown.", "A random 162 steps were searched again on PET-MAD alone, about three times as hard and from another seed. In rev-vdW-DF2 its top was over 0.1 eV lower (about 14% of a typical barrier) in 24, and that much higher in 11. Only 10 of the lower ones were converged saddles that lead to the products, and those were at most 0.5 eV lower.", "As a test of the program alone, VASP made r²SCAN+rVV10 single points on the same structures for 1099 steps of smaller fragments without spin. Its barriers differed from our DFT code's by a mean 0.004 eV (0.6% of their mean size), and by at most 0.03."], "outcome": "The top is a saddle that was converged on DFT's forces, with a negative curvature along its mode. DFT relaxations from its two sides gave the structures before and after it. Those could stop at 0.05 eV/Å, so either may be a shelf and no true minimum.", "top_above_the_reactants_eV": {"rev-vdW-DF2": 1.14, "r²SCAN+rVV10": 1.17, "optB88-vdW": 1.15, "RPBE": 0.98, "range": "0.19 eV, 17% of their mean size (0.03 eV without RPBE)"}, "reaction_energy_eV": {"rev-vdW-DF2": 0.73, "r²SCAN+rVV10": 0.86, "optB88-vdW": 0.72, "RPBE": 0.52, "range": "0.34 eV, 48% of their mean size (0.14 eV without RPBE)", "signs": "agree"}, "rates": {"about": "By transition-state theory, at kT/h over the highest in free energy of the top and the two sides, with no tunnelling, diffusion or count of equivalent paths. Where two fragments meet, a constant is per site, and is to be multiplied by both coverages. The adsorbate's atoms vibrate harmonically on a rigid slab, with imaginary modes and those under 50 cm⁻¹ raised to that, which understates the entropy of what is loosely bound.", "°C": [200, 300, 400], "forward": {"rev-vdW-DF2_zero_point_change_to_the_top_eV": -0.02, "rev-vdW-DF2_prefactor_over_the_top_at_300_°C_per_s": "1.3e+13", "log10_rate_constant_per_s": {"rev-vdW-DF2": [1.2, 3.3, 4.8], "r²SCAN+rVV10": [0.8, 3.0, 4.5], "optB88-vdW": [1.0, 3.2, 4.7], "RPBE": [2.9, 4.7, 6.0], "range": [2.1, 1.7, 1.5], "range_without_RPBE": [0.4, 0.3, 0.3]}}, "backward": {"rev-vdW-DF2_zero_point_change_to_the_top_eV": -0.01, "rev-vdW-DF2_prefactor_over_the_top_at_300_°C_per_s": "2.2e+12", "log10_rate_constant_per_s": {"rev-vdW-DF2": [8.1, 8.8, 9.4], "r²SCAN+rVV10": [9.1, 9.7, 10.1], "optB88-vdW": [7.8, 8.6, 9.2], "RPBE": [7.6, 8.4, 9.0], "range": [1.5, 1.3, 1.1], "range_without_RPBE": [1.3, 1.1, 0.9]}}}, "in_rev-vdW-DF2": {"apart": {"MoO2Cl2*": "Mo to 6 Mo; Cl to 1 Mo; Cl to 2 Mo; O to 2 Mo (×2)", "Si*": "Si to 6 Mo", "MoO2Cl*": "Mo to 6 Mo; Cl to 1 Mo; O to 3 Mo; O to 2 Mo", "SiCl*": "Si to 6 Mo"}, "along_the_path": {"before": {"eV_against_the_top_on_the_structures_mesh": -1.01, "parting_Mo1–Cl3_Å": 2.46, "forming_Cl3–Si6_Å": 3.37, "bonded": "Mo to 4 Mo; Cl to 2 Mo; Cl to 1 Mo; O to 2 Mo (×2); Si to 6 Mo"}, "top": {"eV_against_the_top_on_the_structures_mesh": 0.0, "parting_Mo1–Cl3_Å": 4.1, "forming_Cl3–Si6_Å": 2.17, "bonded": "Mo to 4 Mo; Cl to 3 Mo; O to 2 Mo (×2); Si to 6 Mo"}, "after": {"eV_against_the_top_on_the_structures_mesh": -0.05, "parting_Mo1–Cl3_Å": 4.83, "forming_Cl3–Si6_Å": 2.11, "bonded": "Mo to 4 Mo; Cl to 3 Mo; O to 2 Mo (×2); Si to 6 Mo"}}, "at_the_top": {"bonds_to_the_slab_Å": {"Mo1–Mo(s)": [2.56, 2.62, 2.62, 2.85], "Cl2–Mo(s)": [2.64, 2.66, 2.96], "O4–Mo(s)": [2.01, 2.09], "O5–Mo(s)": [1.93, 2.13], "Si6–Mo(s)": [2.5, 2.56, 2.63, 2.86, 2.96, 2.98]}, "own_bonds_Å": {"Mo1–Cl2": 2.5, "Mo1–O4": 2.01, "Mo1–O5": 2.19, "Cl3–Si6": 2.17}, "bader_charge_e": -2.38, "bader_charges_e": {"Mo1": 0.87, "Cl2": -0.62, "Cl3": -0.72, "O4": -1.05, "O5": -1.05, "Si6": 0.19}, "work_function_eV": {"clean": 4.45, "with_it": 4.84}, "d_band_centre_of_the_bonded_atoms_when_clean_eV": -0.19, "largest_move_of_a_slab_atom_Å": 0.21, "wavenumbers_cm-1": "42i 63 72 82 142 145 165 169 199 203 243 246 286 367 428 456 488 536", "structure_Å": "Mo1 0.00 0.00 0.84; Cl2 0.52 2.34 1.57; Cl3 3.44 -1.67 2.34; O4 0.10 -1.96 1.31; O5 -2.07 -0.30 1.49; Si6 3.51 -3.08 0.69; Mo(s) 0.57 -0.95 -1.53; Mo(s) -1.43 0.88 -1.45; Mo(s) 1.57 1.44 -0.69; Mo(s) -1.60 -1.85 0.11; Mo(s) -0.49 3.35 -0.68; Mo(s) 2.51 3.86 0.00; Mo(s) 0.64 -3.47 0.09; Mo(s) -3.41 0.16 0.17; Mo(s) 2.53 -2.79 -1.59; Mo(s) 4.58 -4.68 -1.41; Mo(s) 3.57 -0.41 -0.64; Mo(s) 5.55 -2.23 -0.73; Mo(s) 2.55 -5.37 0.06"}}, "run_times": ["a search for a fragment's poses with the learned potential PET-MAD (71 atoms): 1,228 s on 16 vCPUs (AMD EPYC).", "a search for a step's saddles with the learned potential PET-MAD (72 atoms): 1,341 s on 16 vCPUs (AMD EPYC).", "rev-vdW-DF2 search for a saddle and its ends in our DFT code, with the learned potential PET-MAD choosing the steps (72 atoms): 1,397 s on 16 vCPUs (Intel Xeon).", "rev-vdW-DF2 relaxation of a slab in our DFT code (66 atoms): 29 s on 16 vCPUs (AMD EPYC).", "rev-vdW-DF2 single point on a slab in our DFT code, with a search for lower electronic states, 3 runs (66 to 72 atoms): 16 to 607 s each on 16 vCPUs (AMD EPYC, Intel Xeon).", "r²SCAN+rVV10 single point on a slab in our DFT code, with a search for lower electronic states, 2 runs (66 to 72 atoms): 117 to 158 s each on 16 vCPUs (AMD EPYC).", "optB88-vdW single point on a slab in our DFT code, with a search for lower electronic states, 2 runs (66 to 72 atoms): 36 to 184 s each on 16 vCPUs (AMD EPYC, Intel Xeon).", "RPBE single point on a slab in our DFT code, with a search for lower electronic states, 2 runs (66 to 72 atoms): 34 to 43 s each on 16 vCPUs (AMD EPYC).", "searches for saddles and their ends with a learned potential, and not DFT (72 atoms): 11 s on one shared H100.", "rev-vdW-DF2 force constants of an adsorbate by finite differences in our DFT code (72 atoms): 1,232 s on 16 vCPUs (Intel Xeon)."]}